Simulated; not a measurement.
{"formula": "AuGa5", "space_group": "C2/m", "property": "Bader charges", "method": {"name": "r²SCAN, with Bader's analysis of the density", "program": "our DFT code", "known_error": "In our tests on over 100 crystals, our DFT code's and VASP's mean charges of an element differed by 0.01 e in the median, and by about 0.3 e at most, in perchlorates, where our DFT code's match a calculation with all the electrons."}, "notes": ["A Bader charge is not an oxidation state: in a salt it's usually smaller, and in an alloy it also counts how the atoms share the space.", "Our own script averages the atoms' charges, and gives any maximum of the density on a bond between two like atoms of a non-metal or metalloid to those atoms.", "Electrons between the atoms, as in an electride, count as an atom's unless the density has a maximum there.", "The values leave out spin–orbit coupling."], "structure": {"cell": {"a": 9.088, "b": 9.112, "c": 6.812, "beta": 129.34}, "sites": [["Au", "4g", 0, 0.2485, 0], ["Ga", "4f", 0.25, 0.25, 0.5], ["Ga", "4i", 0.2295, 0, 0.2463], ["Ga", "4i", 0.4972, 0, 0.7752], ["Ga", "8j", 0.1333, 0.1418, 0.7657]], "relaxed_in": "r²SCAN", "starting_structure": "a calculated one from the Alexandria database"}, "values": {"mean_charges_e": {"Au": -1.06, "Ga": 0.21}, "mean_basin_volumes_Å3": {"Au": 22.3, "Ga": 17.4}}, "ground_state": {"method": "r²SCAN", "program": "our DFT code", "energy_above_hull_meV_per_atom": 113, "magnetic_order": "none"}, "run_times": {"this_property": ["Our DFT code, r²SCAN single point with Bader charges (12 atoms, 392 k-points): 13 s on 16 vCPUs (AMD EPYC)."]}}